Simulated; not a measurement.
{"formula": "VMoRu2", "space_group": "P4/mmm", "property": "electric field gradients and quadrupole couplings", "method": {"name": "r²SCAN", "program": "dft", "known_error": "In our tests on 74 crystals, 83 quadrupole couplings of various elements lay typically 10% from the measured ones, and within 25% four times in five, though small ones can be far off."}, "notes": ["The gradients are for atoms at rest. Vzz is the tensor's principal value of largest size. A coupling is the size of eQVzz/h, for the isotope's tabulated quadrupole moment Q (Stone, IAEA, INDC(NDS)-0833, 2021)."], "caution": "Some of these results are doubtful; see the notes after them.", "structure": {"cell": {"a": 2.875, "c": 6.796}, "sites": [["V", "1a", 0, 0, 0], ["Mo", "1b", 0, 0, 0.5], ["Ru", "2h", 0.5, 0.5, 0.2182]], "relaxed_in": "r²SCAN", "starting_structure": "a calculated one from the Alexandria database"}, "values": {"sites": {"V": {"Vzz_1e21_V_per_m2": 1.64, "asymmetry": 0.0, "Vzz_axis": "along c", "isotope": "51V", "quadrupole_coupling_size_MHz": 2.07, "highest_NQR_line_MHz": 0.443}, "Mo": {"Vzz_1e21_V_per_m2": 1.11, "asymmetry": 0.0, "isotope": "95Mo", "quadrupole_coupling_size_MHz": 0.591, "highest_NQR_line_MHz": 0.177}, "Ru": {"Vzz_1e21_V_per_m2": -0.13, "asymmetry": 0.0, "isotope": "101Ru", "quadrupole_coupling_size_MHz": 1.39, "highest_NQR_line_MHz": 0.418}}}, "ground_state": {"method": "r²SCAN", "program": "dft", "energy_above_hull_meV_per_atom": 80, "magnetic_order": "none"}, "notes_on_the_results": {"notes": ["By Löwdin's projections, V's d orbitals hold 3.81 electrons, and dxy + dx²−y² − (dxz + dyz)/2 − dz² is +0.08, with z along the axis of Vzz. These counts move charge from anions to cations, so they compare only between sites with like neighbours, and to about 0.03 electron. A positive imbalance makes Vzz more positive, but uneven p orbitals, which aren't counted, often outweigh it.", "At Mo and Ru, a coarser mesh of k-points may change the gradient by up to a quarter, or by 0.04 × 10²¹ V/m² where it is small."]}, "run_times": {"this_property": ["r²SCAN single point with electric field gradients (4 atoms, 17,600 k-points): 18 s on 16 vCPUs (AMD EPYC).", "r²SCAN single point with electric field gradients (4 atoms, 7,056 k-points): 18 s on 4 vCPUs (AMD EPYC).", "r²SCAN single point (4 atoms, 3,584 k-points): 14 s on 4 vCPUs (AMD EPYC).", "Together these used 6.9 vCPU-minutes."]}}